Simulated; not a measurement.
{"formula": "Rb2CrPu3O12", "space_group": "C2/m", "property": "band gap", "method": {"name": "HSE06, without phonons or spin–orbit coupling", "program": "dft", "known_error": "We have no test on such magnets, and in our tests on four magnetic dioxides of actinides HSE06 missed the measured gap by 0.3 eV on average."}, "notes": ["HSE06 can hold up moments and open a false gap in a compound that is really a metal, as many with one d electron or a mixed valence are.", "Spin–orbit coupling, which is left out, splits a partly filled f shell, and may change this gap markedly.", "The remaining notes are on the crystal's structure and ground state.", "A partly filled 5f shell has several states in r²SCAN, and a calculation can end in one that is up to 0.1 eV per atom above the lowest, with another gap and another ranking of the magnetic orders. An order of the 5f electrons can distort a crystal far more here than it really does: in our tests it strained a cubic one by 3.5%.", "r²SCAN puts the filled 5f levels of plutonium too high and the empty ones too low, so the real gap may be much wider than r²SCAN's, as it was by 1.5 to 2 eV in our tests of three dioxides.", "r²SCAN can choose the wrong magnetic order, or give one to a crystal that really has none."], "caution": "The crystal's structure or ground state is in some doubt; see the notes after the results.", "values": {"band_gap_eV": 1.93, "gap_type": "direct", "valence_top_at": "Γ", "conduction_bottom_at": "Γ", "least_direct_gap_eV": 1.93, "band_gap_with_spin_orbit_eV": null}, "structure": {"cell": {"a": 12.266, "b": 7.764, "c": 7.367, "beta": 120.83}, "sites": [["Rb", "4i", 0.3607, 0, 0.6165], ["Cr", "2a", 0, 0, 0], ["Pu", "2c", 0, 0, 0.5], ["Pu", "4e", 0.25, 0.25, 0], ["O", "4i", 0.0561, 0, 0.295], ["O", "4i", 0.3267, 0, 0.067], ["O", "8j", 0.1234, 0.1806, 0.061], ["O", "8j", 0.1312, 0.184, 0.6648]], "relaxed_in": "r²SCAN", "starting_structure": "a calculated one from the Alexandria database"}, "ground_state": {"method": "r²SCAN", "program": "dft", "energy_above_hull_meV_per_atom": 157, "band_gap_eV": 0.54, "band_gap_with_spin_orbit_eV": 0.51, "magnetic_order": "ferromagnetic"}, "notes_on_the_results": {"notes": ["Both edges belong to the majority spin.", "HSE06 with spin–orbit coupling isn't set up here for magnets. The change that the coupling makes in r²SCAN would leave a gap of 1.90 eV, but what it does to this partly filled shell there needn't hold in HSE06.", "The remaining notes are on the crystal's structure and ground state.", "The crystal's relaxation began in space group R-3m with 18 atoms in the primitive cell, and didn't keep that symmetry.", "The ground state's moments on plutonium are the spins alone, without the orbital moments that spin–orbit coupling brings. The real moments on plutonium, and their order, may be quite different, or they may vanish."]}, "run_times": {"this_property": ["HSE06 single point with band energies, 2 runs (18 atoms, 3×3×3 k-mesh, bands at 5 k-points, spin-polarised): 6.0 to 8.3 min each on 16 vCPUs (Intel Xeon).", "PBEsol+U single point, 2 runs (18 atoms, 2×2×2 k-mesh, spin-polarised): 20 to 23 s each on 4 vCPUs (Intel Xeon).", "PBEsol+U search for the lowest filling of the orbitals (18 atoms, 2×2×2 k-mesh, spin-polarised, light settings): 95 s on 4 vCPUs (Intel Xeon).", "Together these used 4.0 vCPU-hours."]}}